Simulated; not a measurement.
{"formula": "Ba2ScPd4Sn3", "space_group": "P-4m2", "property": "plasma frequency and Fermi velocity", "method": {"name": "r²SCAN", "program": "The DFT code and BoltzTraP2 26.3.1", "known_error": "In our tests on 28 metals, its plasma frequencies missed the measured ones by 13% in the median and were mostly too high, most of all in the magnets Fe and FeSn, at 1.7 and 2.6 times the measured."}, "notes": ["BoltzTraP2 interpolated the bands from 228 irreducible k-points. The sums over the Fermi surface are at 300 K, without spin–orbit coupling. The plasma frequency is Drude's, unscreened. All electrons are taken to have one mean free path λ, which isn't calculated. Correlations that make electrons heavier are left out."], "values": {"plasma_frequency_eV": 3.17, "rms_fermi_velocity_1e5_m_per_s": 4.32, "resistivity_times_mean_free_path_1e-16_ohm_m2": 22.3, "lowest_plasma_frequency_eV": 1.7, "highest_plasma_frequency_eV": 3.69, "resistivity_times_mean_free_path_along_best_axis_1e-16_ohm_m2": 16.6, "resistivity_times_mean_free_path_along_worst_axis_1e-16_ohm_m2": 70.5}, "structure": {"cell": {"a": 4.661, "c": 11.213}, "sites": [["Ba", "2g", 0, 0.5, 0.2592], ["Sc", "1a", 0, 0, 0], ["Pd", "1c", 0.5, 0.5, 0.5], ["Pd", "1d", 0, 0, 0.5], ["Pd", "2g", 0, 0.5, 0.8661], ["Sn", "1b", 0.5, 0.5, 0], ["Sn", "2g", 0, 0.5, 0.6197]], "relaxed_in": "r²SCAN", "starting_structure": "a calculated one from the Alexandria database"}, "ground_state": {"method": "r²SCAN", "program": "dft", "energy_above_hull_meV_per_atom": 84, "magnetic_order": "none"}, "notes_on_the_results": {"notes": ["The plasma frequency is 3.69 eV in the ab plane and 1.70 along c, with a root mean square of 3.17. On their own k-mesh, these sums have 0.50 states per eV and atom at the Fermi level.", "The resistivity times λ is 16.6 × 10⁻¹⁶ Ω m² in the ab plane and 70.5 along c, with a harmonic mean of 22.3."]}, "run_times": {"this_property": ["r²SCAN single point with band energies (10 atoms, 196 k-points, bands at 40 k-points): 23 s on 4 vCPUs (AMD EPYC).", "r²SCAN single point with band energies, 4 runs (10 atoms, 196 k-points): from 10 s (bands at 92 k-points) to 50 s (bands at 320 k-points) on 16 vCPUs, summing to 1.8 min.", "BoltzTraP2, band interpolation and Boltzmann transport, 3 runs (10 atoms, 7 bands): from 4 s (40 irreducible k-points) to 6 s (228 irreducible k-points) on 4 vCPUs (AMD EPYC), summing to 14 s.", "Together these used 31 vCPU-minutes."]}}